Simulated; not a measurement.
{"formula": "Sr2TaN3", "space_group": "C2/c", "property": "refractive index and optical absorption", "method": {"name": "r²SCAN by independent particles, moved to HSE06's gap, without excitons, local fields, phonons or spin–orbit coupling", "program": "dft", "known_error": "In our tests on 54 crystals with direct gaps over 1.2 eV, it missed the refractive index measured below the gap by 3% on average, while Abbe numbers were about a quarter too high, and absorption near the edge was often only half the measured."}, "notes": ["The onsets share the error of HSE06's gap. In our tests on 150 semiconductors to which it gave 1 to 4 eV, HSE06 missed the measured gap by 0.3 eV on average, and was up to about 1 eV too narrow in ionic ones.", "Coordinates of k are in the reciprocal axes of the conventional cell.", "The remaining notes are on the crystal's structure and ground state.", "The gap in r²SCAN is typically 20 to 30% too narrow, by our tests."], "values": {"refractive_index_at_long_wavelengths": 2.3, "electronic_permittivity": 5.28, "refractive_index_at_589_nm": 2.41, "refractive_index_at_589_nm_by_polarisation": {"at 18° from a": 2.39, "at 15° from c": 2.42, "along b": 2.42}, "birefringence_at_long_wavelengths": 0.049, "birefringence_at_589_nm": 0.037, "abbe_number": 15, "onset_of_direct_absorption_at_1_per_μm_eV": 3.58, "onset_above_band_gap_eV": 0.06, "onset_of_direct_absorption_at_10_per_μm_eV": 3.76, "direct_absorption_at_589_nm_per_μm": 0, "efficiency_of_an_ideal_solar_cell_0.5_μm_thick_by_direct_absorption_percent": 0.9}, "structure": {"cell": {"a": 6.014, "b": 11.275, "c": 12.593, "beta": 92.23}, "sites": [["Sr", "8f", 0.231, 0.116, 0.4234], ["Sr", "8f", 0.2445, 0.2013, 0.8594], ["Ta", "8f", 0.2347, 0.4982, 0.3364], ["N", "4e", 0, 0.5822, 0.25], ["N", "4e", 0, 0.9998, 0.25], ["N", "8f", 0.1714, 0.3373, 0.3745], ["N", "8f", 0.2117, 0.0934, 0.0411]], "relaxed_in": "r²SCAN", "starting_structure": "a measured one from the Crystallography Open Database"}, "ground_state": {"method": "r²SCAN", "program": "dft", "energy_above_hull_meV_per_atom": 0, "magnetic_order": "none"}, "notes_on_the_results": {"notes": ["Every transition is moved up by 0.63 eV, which makes the least direct gap 3.56 eV, as in HSE06. The band gap in HSE06 is 3.52 eV, and without phonons nothing is absorbed between the two.", "The transition across r²SCAN's least direct gap, at a point near k = (0, 0.76, 0), is weak: its Kane energy 2|p|²/m is 0.45 eV, as a mean over polarisations. The first transition at that point whose mean Kane energy is 1 eV or more lies 0.27 eV higher.", "Some polarisation reaches 1 per μm at 3.56 eV, and at 3.67 eV all of them do, a spread of 0.11 eV.", "Up to 11 eV, the mean ε₂, smoothed, has peaks of 6.4 at 6.0 eV and 6.0 at 7.5 eV.", "The remaining notes are on the crystal's structure and ground state.", "An estimate puts this formula's other structure higher. It rests on a stored DFT result in the DFT code's r²SCAN+rVV10, shifted by a fit to the scale of the DFT code's r²SCAN. Only the shift depends on a structure that a learned potential relaxed."]}, "run_times": {"this_property": ["HSE06 single point with band energies (24 atoms, 24 k-points, bands at 6 k-points): 2.8 min on 16 vCPUs (AMD EPYC).", "r²SCAN single point with independent-particle optics, 2 runs (24 atoms, 48 k-points): 53 s (1 k-point for the optics, 102 empty bands) and 16 min (145 empty bands) on 4 vCPUs.", "Together these used 1.9 vCPU-hours."]}}